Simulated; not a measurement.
{"defect": "La in place of Si", "place": "3.0 Å from the electrode's outer plane at interface 1", "stack": "amorphous SiO₂ between W(110) electrodes with 1.8 more O per nm²", "series": ["La in place of the oxide's cation, in a stack of amorphous SiO₂ between W(110) electrodes with 1.8 more O per nm², by its depth", "Impurities in place of the oxide's cation at interface 1, in a stack of amorphous SiO₂ between W(110) electrodes with 1.8 more O per nm², by the element", "La in place of the oxide's cation at the interface, for amorphous SiO₂ between electrodes, by the electrode"], "model": "The clean cell has 210 atoms and an area of 114 Å², with sides of 10.4 and 11.0 Å. It repeats the electrode and the oxide with no vacuum, so it's a shorted capacitor with two interfaces, whose outer planes of metal are 19.6 Å apart. The electrode is 5 atomic planes of bcc W(110). It has r²SCAN's lattice. The oxide has 2 O atoms beyond its formula for each interface. The learned potential PET-MAD melted the oxide and cooled it over 19 ps to its bulk's density, with springs that kept the electrode whole, the silica fully bonded and the layers from mixing. r²SCAN took the lowest of 2 such stacks, tried 28 local disturbances on it (none of the last round lowered it by over 0.06 eV), and relaxed its atoms and period. It is one model, and a real interface has many structures. A barrier comes from a straight line through the oxide's inner potentials, extended towards the metal, though in a glass they can bend. ", "method": "Plane-wave PAW DFT, with waves that fade out about a cutoff of 510 eV and end at 561, a shifted 2×2×1 k-mesh and 0.2 eV of Gaussian smearing, extrapolated to none. The meta-GGA r²SCAN relaxed all the atoms. The screened hybrid HSE06, the meta-GGA LAK and the GGA PBEsol are single points on its structures. Each functional's last run had a search for lower electronic states, and a free spin unless a note says otherwise. A hybrid gives the oxide the widest gap of these, and is the least suited to the metal. The learned potential PET-MAD relaxed 23 starts at this site. r²SCAN relaxed 4 of the resulting forms. Before r²SCAN's lowest form was chosen, another learned potential relaxed 64 distortions of the best so far, and r²SCAN relaxed 3 of the new forms that it gave. The lattice is the clean stack's. Every formation energy includes r²SCAN's step to a 4×4×1 mesh, which is +0.02 eV. The oxide's band edges are its bulk's in the same functional, lined up by the potential at its inner atoms. A glass's lie in the tails of its bands. The cell is neutral, so any charge on the defect comes from the electrodes, whose Fermi level sets it. Every value is for this cell's 8.8 × 10¹³ defects per cm², with no correction to a lone defect. Inside the oxide that density favours smaller charges, lowers a positive defect's levels and raises a negative one's. No value has vibrations or temperature.", "known_errors": "Against 10 measured barriers for electrons, in stacks with stoichiometric interfaces, HSE06 was 1.34 eV off on average (42% of their size), mostly too low. That failed our check, as it did no better between like cases than predicting no change. Against 8 measured barriers for electrons, in stacks with oxidised interfaces, HSE06 was 0.80 eV off on average (25% of their size), mostly too low. That failed our check, as it did no better between like cases than predicting no change. A defect's shift of the barrier had the measured sign in 9 of 9 cases in HSE06, as a median over sites, though 7 of those medians were under 0.1 eV. No formation energy or size of a shift was checked. Where this model's barriers differ from a real gate's, a defect inside the oxide can take another charge there, and its energy differs by about its charge times that. In r²SCAN, doubling the cell's area (at one k-point) lowered the formation energies of charged defects inside the oxide by 0.07 to 0.21 eV in HfO₂ (four cases, averaging 3.5% of their mean size) and by 0.4 to 0.5 eV in SiO₂ (three, 23%). It moved two in amorphous Al₂O₃ by −0.1 and +0.7 eV, the second of which had rebuilt the small cell's glass, and two at an interface by up to 0.06 eV. A harder search, from other random starts, agreed within 0.02 eV in 22 of 23 sampled cases, and lowered one O vacancy in a glass by 1.4 eV (23%). Both used only PET-MAD. Further starts from another learned potential lowered 5 of 50 cases by over 0.1 eV, by a median of 0.4 eV (19%) and up to 4.8, and the method says whether this case had those. No search annealed, so a lower form can still be missed, above all in a glass.", "notes": ["In r²SCAN O189 has left its site, 1.8 Å from the electrode's outer plane at interface 1, for a place 2.1 Å away and 1.2 Å from the electrode's outer plane at interface 1. So the values are of the defect together with that rearrangement."], "conventions": "A formation energy exchanges atoms with double hcp La and Si. A solid element has its r²SCAN structure and no spin, and a hybrid's energy for a metal is a doubtful zero. Edges and peaks count from the Fermi level, and the near atoms' places from the defect, with z rising through the oxide from interface 1 to 2. The barrier runs from the Fermi level to the oxide's conduction edge. The bands' shift fades towards a far electrode because the two are shorted. The barrier's shift follows that of the bands back to the nearer interface, and a positive one raises the electrode's effective work function. A peak is one in the density of Kohn–Sham states on the oxide's atoms near the defect, between −5 and +2.8 eV, and isn't a charge transition level. An orbital of both spins that lay wholly on those atoms would count as two states.", "the_site_in_the_clean_stack_in_r²SCAN": [{"atom": "Si142", "bonds_angstrom": ["O 1.60", "O 1.61", "O 1.64", "O 1.64"], "bader_charge": 3.34}], "electron_barrier_of_the_clean_interface_eV": {"HSE06": 2.82, "LAK": 2.27, "r²SCAN": 2.51, "PBEsol": 2.14}, "agreement_of_the_functionals": {"formation_energy": "the same sign in all, with a spread of 0.15 eV, or 5% of its mean size", "shift_of_the_barrier": "the same sign in all, with a spread of 0.02 eV, or 9% of its mean size"}, "relaxed_structure": {"r²SCAN": {"bonds_angstrom": {"La211": {"O139": 2.2, "O109": 2.41, "O83": 2.44, "O141": 2.66, "O189": 2.7, "O131": 2.71, "O201": 2.93}}, "new_bonds_between_host_atoms_angstrom": {"W69–O120": 2.04, "W72–O189": 2.18, "W76–O189": 2.05, "W78–O83": 2.24}, "broken_bonds_angstrom": {"W66–O191": 2.78, "W68–O109": 3.15, "W73–O189": 3.29, "W76–O95": 3.1, "Si143–Si183": 2.69}, "largest_move_of_a_host_atom_angstrom": {"within 5 Å": 2.07, "beyond": 0.38}, "near_atoms_angstrom": {"La211": [0.0, 0.0, 0.0], "O139": [-0.17, 1.62, 1.48], "O109": [1.48, 1.57, -1.08], "O83": [-2.21, 0.63, -0.8], "O141": [-1.15, -1.68, -1.73], "O189": [1.93, -0.76, -1.74], "O131": [1.5, -1.69, 1.5], "O201": [-0.78, -2.61, 1.08], "W77": [0.42, -0.97, -3.09], "O90": [-2.93, -1.28, 0.91], "Si101": [0.76, -3.1, 1.14], "Si107": [-3.45, -0.19, -0.17], "W73": [0.26, 1.78, -3.0], "Si163": [0.62, 2.95, 1.86], "W78": [-2.15, -0.25, -2.86], "O207": [3.41, -0.04, 1.14], "Si206": [2.73, -0.95, 2.26]}}}, "other_minima_without_the_electronic_search": {"r²SCAN": [{"eV_higher": 0.65, "bonded_to": "six O"}, {"eV_higher": 0.73, "bonded_to": "seven O"}, {"eV_higher": 0.83, "bonded_to": "seven O"}, {"eV_higher": 0.87, "bonded_to": "five O"}, {"eV_higher": 1.39, "bonded_to": "nine O"}]}, "electrons": {"HSE06": {"oxide_edges_nearest_the_defect_in_the_clean_stack_eV": {"valence": -4.64, "conduction": 2.83}, "those_edges_as_the_layer_of_defects_shifts_them_eV": {"valence": -4.79, "conduction": 2.68}, "peaks_that_it_adds_in_that_gap": [{"eV": -4.41, "state": "filled", "states_on_the_near_atoms": 2.8, "mostly_on": ["O139"]}], "bader_electrons_gained_by_the_electrode": -0.4, "bader_charges": {"La211": 2.19, "O139": -1.54, "O109": -1.48, "O83": -1.52, "O141": -1.25, "O189": -1.22, "O131": -1.68}, "their_changes_from_the_clean_stack": {"O139": 0.13, "O109": 0.01, "O83": 0.17, "O141": -0.06, "O189": 0.25, "O131": 0.0}, "spin_on_the_near_atoms_muB": 0.0, "shift_of_the_oxide's_bands_eV_by_distance_from_that_interface": {"5 Å": -0.13, "8 Å": -0.13, "11 Å": -0.11, "13 Å": -0.06, "16 Å": -0.02}}, "LAK": {"oxide_edges_nearest_the_defect_in_the_clean_stack_eV": {"valence": -3.94, "conduction": 2.28}, "those_edges_as_the_layer_of_defects_shifts_them_eV": {"valence": -4.09, "conduction": 2.13}, "peaks_that_it_adds_in_that_gap": [{"eV": -3.79, "state": "filled", "states_on_the_near_atoms": 2.8, "mostly_on": ["O139"]}], "bader_electrons_gained_by_the_electrode": -0.44, "bader_charges": {"La211": 2.17, "O139": -1.55, "O109": -1.49, "O83": -1.53, "O141": -1.27, "O189": -1.24, "O131": -1.7}, "their_changes_from_the_clean_stack": {"O139": 0.15, "O109": 0.02, "O83": 0.17, "O141": -0.06, "O189": 0.25, "O131": 0.01}, "spin_on_the_near_atoms_muB": 0.0, "shift_of_the_oxide's_bands_eV_by_distance_from_that_interface": {"5 Å": -0.13, "8 Å": -0.12, "11 Å": -0.11, "13 Å": -0.05, "16 Å": -0.02}}, "r²SCAN": {"oxide_edges_nearest_the_defect_in_the_clean_stack_eV": {"valence": -3.85, "conduction": 2.51}, "those_edges_as_the_layer_of_defects_shifts_them_eV": {"valence": -4.0, "conduction": 2.36}, "peaks_that_it_adds_in_that_gap": [{"eV": -3.7, "state": "filled", "states_on_the_near_atoms": 2.8, "mostly_on": ["O139"]}], "bader_electrons_gained_by_the_electrode": -0.41, "bader_charges": {"La211": 2.14, "O139": -1.53, "O109": -1.47, "O83": -1.51, "O141": -1.23, "O189": -1.2, "O131": -1.69}, "their_changes_from_the_clean_stack": {"O139": 0.15, "O109": 0.01, "O83": 0.18, "O141": -0.06, "O189": 0.26, "O131": 0.0}, "spin_on_the_near_atoms_muB": 0.0, "shift_of_the_oxide's_bands_eV_by_distance_from_that_interface": {"5 Å": -0.14, "8 Å": -0.12, "11 Å": -0.11, "13 Å": -0.05, "16 Å": -0.02}}, "PBEsol": {"oxide_edges_nearest_the_defect_in_the_clean_stack_eV": {"valence": -3.49, "conduction": 2.14}, "those_edges_as_the_layer_of_defects_shifts_them_eV": {"valence": -3.63, "conduction": 2.0}, "peaks_that_it_adds_in_that_gap": [{"eV": -3.39, "state": "filled", "states_on_the_near_atoms": 2.7, "mostly_on": ["O139"]}], "bader_electrons_gained_by_the_electrode": -0.37, "bader_charges": {"La211": 2.06, "O139": -1.48, "O109": -1.42, "O83": -1.46, "O141": -1.17, "O189": -1.14, "O131": -1.64}, "their_changes_from_the_clean_stack": {"O139": 0.16, "O109": 0.01, "O83": 0.19, "O141": -0.06, "O189": 0.26, "O131": 0.0}, "spin_on_the_near_atoms_muB": 0.0, "shift_of_the_oxide's_bands_eV_by_distance_from_that_interface": {"5 Å": -0.13, "8 Å": -0.11, "11 Å": -0.1, "13 Å": -0.05, "16 Å": -0.02}}}, "run_times": ["search of the defect's forms with the learned potential PET-MAD (210 atoms): 566 s on 16 vCPUs (AMD EPYC).", "relaxation with r²SCAN, 9 runs (210 atoms): 64 to 1,531 s each on 16 vCPUs (AMD EPYC, AMD EPYC 9R45, Intel Xeon, Intel Xeon 6975P-C).", "single point with r²SCAN, 4 runs (210 atoms): 191 to 1,151 s each on 32 vCPUs (AMD EPYC, AMD EPYC 9755).", "relaxations with a learned potential, and not DFT (210 atoms): 9 s on one shared H100.", "single point with HSE06 (210 atoms): 126 s on one H200.", "single point with HSE06 (210 atoms): 3,748 s on 60 vCPUs (AMD EPYC).", "single point with LAK, 2 runs (210 atoms): 445 to 649 s each on 32 vCPUs (AMD EPYC, Intel Xeon).", "single point with PBEsol, 2 runs (210 atoms): 182 to 562 s each on 32 vCPUs (AMD EPYC, AMD EPYC 9755)."]}